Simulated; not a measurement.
{"formula": "Ga2VO4", "space_group": "Imma", "property": "lattice thermal conductivity", "of": {"temperature_K": 300}, "method": {"name": "the phonons' Boltzmann equation with three-phonon, four-phonon and isotope scattering but none by electrons or spins, and wave-like tunnelling between branches, on forces from r²SCAN+U", "program": "The DFT code, phono3py 4.13 and FourPhonon 1.3, with our own scripts for the force constants", "known_error": "In our test of r²SCAN near 300 K on 44 crystals that are bonded in three dimensions, it lay typically 13% above single crystals' measured values and 50% above polycrystals', and one in ten was off by a factor of 2. None of those was a metal or a magnet, or held hydrogen."}, "notes": ["The conductivity is a mean over directions, for the perfect lattice as it is at 0 K, whether or not that survives to this temperature.", "The force constants were fitted to the forces in 50 randomly displaced supercells, without the long-range forces of Born charges, which need a gap.", "The strongest bonds set the cubic forces' share, which says little of a loosely held atom.", "The carriers' medians are weighted by the heat that each mode carries, and that of the free path needn't be the product of the other two. These medians follow whichever modes still carry the heat, so more scattering can raise them.", "Branches are counted from the lowest at each wavevector.", "The phonons' mesh has 630 wavevectors, and a listed mode's share of the heat is that of all its equivalent wavevectors together. The modes nearest Γ also stand for the longer waves that the mesh misses, so their shares, and those of the lowest frequencies, depend on the mesh.", "Tunnelling between branches is in the conductivity, and is left out of the shares of the heat and of the medians.", "The crystal is taken as perfectly ordered, and any mixing of its elements on one kind of site, as in a solid solution, would usually lower the conductivity, and greatly if their masses differ widely.", "An element's sites are numbered in the order in which the structure lists them.", "The heat capacity and the diffusivity too are the vibrations' alone.", "The supercells' electrons are smeared by 0.2 eV, which weakens any anomaly that comes from the Fermi surface.", "Wavevectors q are in the reciprocal axes of the conventional cell.", "The remaining notes are on the crystal's structure and ground state.", "r²SCAN+U can choose the wrong magnetic order, or give one to a crystal that really has none."], "caution": "Some of these results are doubtful; see the notes after them.", "structure": {"cell": {"a": 5.754, "b": 6.038, "c": 8.413}, "sites": [["Ga", "4a", 0, 0, 0], ["Ga", "4e", 0, 0.25, 0.6357], ["V", "4c", 0.25, 0.25, 0.25], ["O", "8h", 0, -0.002, 0.2333], ["O", "8i", 0.2359, 0.25, 0.9992]], "relaxed_in": "r²SCAN+U (U = 1 eV on V)", "starting_structure": "a calculated one from the Alexandria database"}, "values": {"conductivity_W_per_m_K": 24, "conductivity_by_axis_W_per_m_K": {"a": 23, "b": 23, "c": 26}, "isotopically_pure_conductivity_W_per_m_K": 24, "conductivity_in_100_nm_grains_W_per_m_K": 11, "conductivity_by_axis_within_one_100_nm_grain_W_per_m_K": {"a": 10, "b": 12, "c": 12}, "frequency_below_which_heat_is_carried_in_100_nm_grains_cm-1": {"50%": 112, "90%": 257}, "percent_of_heat_by_the_lowest_three_branches_in_100_nm_grains": 69, "lattice_thermal_diffusivity_mm2_per_s": 8.0, "isochoric_heat_capacity_MJ_per_m3_K": 2.99, "heat_carriers": {"median_free_path_nm": 120, "median_speed_km_per_s": 3.7, "median_lifetime_ps": 29, "percent_of_heat_capacity_that_carries_half_the_heat": 0.7}, "frequency_below_which_heat_is_carried_cm-1": {"50%": 79, "90%": 194}, "percent_of_heat_by_frequency_cm-1": {"0 to 50": 23, "50 to 100": 43, "100 to 150": 20, "150 to 200": 4, "200 to 250": 5, "250 to 300": 2, "over 300": 3}, "percent_of_heat_by_branch": {"1": 24, "2": 32, "3": 29, "4": 2, "5": 1, "6": 1, "7 to 42": 12}, "modes_that_carry_the_most_heat": [{"branch": 3, "at": "q = (1/9, 0, 0)", "equivalent_wavevectors": 2, "frequency_cm-1": 44, "speed_km_per_s": 6.8, "lifetime_ps": 140, "percent_of_heat": 3.8}, {"branch": 3, "at": "q = (0, 0, 1/5)", "equivalent_wavevectors": 2, "frequency_cm-1": 59, "speed_km_per_s": 7.4, "lifetime_ps": 82, "percent_of_heat": 3.4}, {"branch": 3, "at": "q = (1/9, 0, 1/5)", "equivalent_wavevectors": 4, "frequency_cm-1": 75, "speed_km_per_s": 7.2, "lifetime_ps": 46, "percent_of_heat": 2.9}, {"branch": 3, "at": "q = (0, 1/7, 1/5)", "equivalent_wavevectors": 4, "frequency_cm-1": 85, "speed_km_per_s": 7.4, "lifetime_ps": 38, "percent_of_heat": 2.6}, {"branch": 3, "at": "q = (1/9, 1/7, 1/5)", "equivalent_wavevectors": 8, "frequency_cm-1": 94, "speed_km_per_s": 7.0, "lifetime_ps": 24, "percent_of_heat": 2.6}, {"branch": 2, "at": "q = (1/9, 1/7, 0)", "equivalent_wavevectors": 4, "frequency_cm-1": 41, "speed_km_per_s": 4.0, "lifetime_ps": 130, "percent_of_heat": 2.5}, {"branch": 2, "at": "q = (1/9, 1/7, 1/5)", "equivalent_wavevectors": 8, "frequency_cm-1": 52, "speed_km_per_s": 4.0, "lifetime_ps": 70, "percent_of_heat": 2.4}, {"branch": 3, "at": "q = (0, 1/7, 0)", "equivalent_wavevectors": 2, "frequency_cm-1": 61, "speed_km_per_s": 7.5, "lifetime_ps": 51, "percent_of_heat": 2.2}], "heat_capacity_weighted_anharmonic_linewidth_percent_of_frequency": 1.1, "cubic_forces_at_classical_thermal_displacements_percent_of_harmonic": 16, "four_phonon_percent_of_heat_carrying_phonons_scattering": 3, "tunnelling_percent_of_conductivity": 2}, "ground_state": {"method": "r²SCAN+U", "program": "dft", "energy_above_hull_meV_per_atom": 49, "magnetic_order": "antiferromagnetic"}, "notes_on_the_results": {"notes": ["The forces are those of the antiferromagnetic state that was calculated, at 0 K. Its spins or orbitals then have less symmetry than the crystal, so the fit averages the force constants over their domains, and misses the harmonic forces by 1.4%. Heat that the spins carry is left out, and so is their scattering of phonons. That scattering would lower the lattice's part, above all where the spins are disordered.", "In r²SCAN+U the crystal has no gap, or one of under 0.1 eV. Heat that electrons carry, which is most of a good metal's, is left out, and so is their scattering of phonons. In our test, InAs, InSb and black phosphorus, whose calculated gaps are under 0.1 eV, came within 13% of their measured conductivities. Cu, TiC and θ-TaN came within 15% of the lattice's part in published calculations that have that scattering, but W was 4 times as high. Al was about 2 to 3.5 times as high as published even without it. TiN, HfN, TaC and NbC, which were checked for their high values, were 4 to 9 times as high as published lattice parts.", "The conductivity would be 3% higher without four-phonon scattering, and unchanged in the relaxation-time approximation.", "Our own correction for the longest sound waves, which phono3py's mesh samples poorly, gives 15% of the conductivity.", "The grains' walls are taken to scatter every phonon. The conductivity in grains includes 0.38 W/(m K) of tunnelling, which was calculated again with the walls' scattering added to the modes' widths. The values by axis within one grain include tunnelling.", "By the fitted force constants, the lowest optical mode at Γ is 148 cm⁻¹, moving the atoms mostly along a, with 90% of its kinetic energy on Ga (90% on Ga1); and the lowest mode of the waves that double the cell, at q = (1/2, 0, 1/2), is 106 cm⁻¹, moving the atoms mostly along b, with 72% of its kinetic energy on Ga (57% on Ga1 and 15% on Ga2) and 19% on O (12% on O2). A mode can be low because its atoms are heavy, so these shares needn't show which atom is held most loosely.", "A separate calculation of its harmonic spectrum, by frozen waves, found no imaginary mode at its own wavevectors.", "The remaining notes are on the crystal's structure and ground state.", "The crystal comes out as a metal with its U, which suits insulators: a U favours moments, and an order of charges or orbitals that would open a gap can be missed."]}, "run_times": {"this_property": ["Drawing of randomly displaced supercells: 3 s on 4 vCPUs (Intel Xeon).", "r²SCAN+U single point, 54 runs (spin-polarised): from 85 s (84 atoms, 20 k-points) to 12 min (140 atoms, 48 k-points) on 16 vCPUs (AMD EPYC), summing to 3.8 h.", "phono3py and FourPhonon, phonon Boltzmann transport with three-phonon scattering and randomly sampled four-phonon processes, after a fit of force constants to given forces (14 atoms, 630 three-phonon q-points): 4.8 min on 16 vCPUs (Intel Xeon).", "Together these used 62 vCPU-hours."]}}